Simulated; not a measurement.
{"formula": "LaAl4Am3O12", "space_group": "C2", "property": "orbital make-up of the electronic states", "method": {"name": "r²SCAN, with Löwdin's projections of the states", "program": "our DFT code", "known_error": "In our tests on 61 crystals, our DFT code and VASP agreed within 0.05 eV on a centre and 1 point on a share nine times in ten, but another choice of orbitals often changes a share by 10 to 60% of itself, and typically moves a centre by 0.1 eV, or by 0.3 for an early metal's d and 0.7 for a metal's p."}, "notes": ["Our DFT code projects the states on free atoms' orbitals, made orthogonal by Löwdin's method, and our own script averages over energy, so counts and shares are approximate.", "A shell's centre is the mean energy of the middle 80% of its filled states, over all its element's atoms, and its marks are the means around their 10% and 90% points. Its count includes its share of the bonds, so a formally empty shell has one too.", "What a shell has below the lowest energy that is counted, as in the 2s bands of N, O and F, is left out, so its count can be short.", "Energies are from the valence-band top, and states are counted down to −12 eV. A shell may have gaps between its marks, so its centre is a mean and needn't be a level. Weight in a distant band can pull a mark far out, and the centre too.", "In reality the 5f states of Am are much changed by spin–orbit coupling and by correlation, which are left out, so their figures are only a rough guide.", "The shares of the highest filled and the lowest empty state are means over any states that are degenerate with them. Those within 0.3 eV can differ, since a flatter band nearby can outweigh that state.", "The rest of the states lies in shells that aren't named, such as most elements' outer s, or in no orbital, as between the atoms. Most metals' empty p shells aren't projected on, so their neighbours' counts and shares take in part of that weight.", "The d shells of La and Am are wide enough to take in part of the neighbours' states, so their weight in the filled states can be too high.", "The f shell of La is empty in the free atom, so its count is mixed in from other states, and its weight in the filled states depends much on the projection.", "The remaining notes are on the crystal's structure and ground state.", "Nearly all the compounds of Am from which the hull is built are copies of like elements' compounds, so a missing competing phase is likelier than usual.", "A partly filled 5f shell has several states in r²SCAN, and a calculation can end in one that is up to 0.1 eV per atom above the lowest, with another gap and another ranking of the magnetic orders. An order of the 5f electrons can distort a crystal far more here than it really does: in our tests it strained a cubic one by 3.5%. In our tests against measurement, r²SCAN bound trivalent americium too weakly, by about 0.8 eV for each Am atom, and tetravalent by 0.4. So it can make americium divalent where it really isn't.", "The ground state's moments on americium are the spins alone, without the orbital moments that spin–orbit coupling brings. In trivalent americium, the usual kind, the orbital moment cancels the spin, so americium may really have no moment.", "r²SCAN puts the filled 5f levels of americium too high and the empty ones too low, so the real gap may be much wider than r²SCAN's, as it was by 1.5 to 2 eV in our tests of three dioxides.", "r²SCAN can choose the wrong magnetic order, or give one to a crystal that really has none."], "caution": "The crystal's structure or ground state is in some doubt; see the notes after the results.", "values": {"filled_shells": {"La 5d": {"electrons_per_atom": 1.2, "centre_eV": -4.5, "lower_mark_eV": -6.6, "upper_mark_eV": -2.6}, "La 4f": {"electrons_per_atom": 0.2, "centre_eV": -3.52, "lower_mark_eV": -6.0, "upper_mark_eV": -2.1}, "Al 3p": {"electrons_per_atom": 0.6, "centre_eV": -5.8, "lower_mark_eV": -7.4, "upper_mark_eV": -3.8}, "Am 6d": {"electrons_per_atom": 1.1, "centre_eV": -4.62, "lower_mark_eV": -6.8, "upper_mark_eV": -2.6}, "Am 5f": {"electrons_per_atom": 6.2, "centre_eV": -0.96, "lower_mark_eV": -2.5, "upper_mark_eV": -0.3}, "O 2p": {"electrons_per_atom": 5.0, "centre_eV": -4.11, "lower_mark_eV": -6.7, "upper_mark_eV": -2.4}}, "shares_within_0.3_eV_of_the_valence_band_top_percent": {"Am 5f": 83, "O 2p": 13, "Am 6d": 2, "the rest": 2}, "shares_within_0.3_eV_of_the_conduction_band_bottom_percent": {"Am 5f": 90, "O 2p": 6, "Am 6d": 2, "the rest": 1}, "shares_of_the_highest_filled_state_percent": {"Am 5f": 75, "O 2p": 20, "Am 6d": 2, "the rest": 2}, "shares_of_the_lowest_empty_state_percent": {"Am 5f": 97, "Am 6d": 1, "O 2p": 1, "the rest": 1}, "other_spins_edge_below_the_valence_band_top_eV": 0.02, "other_spins_edge_above_the_conduction_band_bottom_eV": 0.27, "top_and_bottom_have_opposite_spins": false}, "structure": {"cell": {"a": 9.163, "b": 5.372, "c": 9.154, "beta": 108.86}, "sites": [["La", "2a", 0, 0, 0], ["Al", "4c", 0.1243, 0.9987, 0.3757], ["Al", "4c", 0.1259, 0.4991, 0.8744], ["Am", "2b", 0, 0.5013, 0.5], ["Am", "4c", 0.2498, 0.4947, 0.2518], ["O", "2a", 0, 0.5486, 0], ["O", "2b", 0, 0.0565, 0.5], ["O", "4c", 0.0146, 0.2536, 0.2395], ["O", "4c", 0.0173, 0.7497, 0.7337], ["O", "4c", 0.2331, 0.7459, 0.5143], ["O", "4c", 0.2382, 0.2538, 0.016], ["O", "4c", 0.2475, 0.9414, 0.2495]], "relaxed_in": "r²SCAN", "starting_structure": "a guess, made by putting other elements into another crystal's structure, with its cell estimated from like compounds, by learned potentials and a fit to DFT's volumes"}, "ground_state": {"method": "r²SCAN", "program": "our DFT code", "energy_above_hull_meV_per_atom": 15, "magnetic_order": "ferrimagnetic", "kind_of_order_is_decided_in_this_method": false}, "notes_on_the_results": {"notes": ["The remaining notes are on the crystal's structure and ground state.", "The crystal's relaxation began in space group R32 with 20 atoms in the primitive cell, and didn't keep that symmetry.", "The magnetic order is undecided, since the lowest states are too close to rank with confidence."]}, "run_times": {"this_property": ["Our DFT code, r²SCAN single point with density of states (20 atoms, 196 k-points, 1,008-point k-mesh for the density of states, spin-polarised): 6.5 min on 16 vCPUs (Intel Xeon)."]}}